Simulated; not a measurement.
{"formula": "YbAl2Si2O8", "space_group": "P-3c1", "property": "band gap", "method": {"name": "HSE06, without phonons or spin–orbit coupling, but for the values that name the coupling", "program": "dft", "known_error": "In our tests on two compounds of divalent ytterbium, HSE06's gap without spin–orbit coupling was 0.3 and 0.85 eV narrower than the measured one."}, "notes": ["The change that spin–orbit coupling makes to the gap is from HSE06 made self-consistent with it.", "HSE06 puts ytterbium's filled 4f levels too high, so a gap that starts from them is too narrow, and far too narrow with the coupling.", "The remaining notes are on the crystal's structure and ground state.", "r²SCAN binds trivalent Yb too weakly, by about 0.6 eV for each Yb atom beyond its usual error, and divalent YbCl₂ by 0.4, in our tests against measurement."], "caution": "The crystal's structure or ground state is in some doubt; see the notes after the results.", "values": {"band_gap_eV": 2.34, "gap_type": "indirect, but nearly direct", "valence_top_at": "M", "conduction_bottom_at": "Γ", "least_direct_gap_eV": 2.36, "least_direct_gap_at": "Γ", "band_gap_with_spin_orbit_eV": 1.69, "gap_type_with_spin_orbit": "direct, or nearly so", "least_direct_gap_with_spin_orbit_eV": 1.69}, "structure": {"cell": {"a": 5.131, "c": 14.809}, "sites": [["Yb", "2b", 0, 0, 0], ["Al", "4d", "1/3", "2/3", 0.1416], ["Si", "4d", "1/3", "2/3", 0.3634], ["O", "4d", "1/3", "2/3", 0.2565], ["O", "12g", 0.0133, 0.3945, 0.4027]], "relaxed_in": "r²SCAN", "starting_structure": "a guess, made by putting other elements into another crystal's structure, and relaxing or resizing it with learned potentials"}, "ground_state": {"method": "r²SCAN", "program": "dft", "energy_above_hull_meV_per_atom": 5, "band_gap_eV": 0.0, "band_gap_with_spin_orbit_eV": 0.0, "magnetic_order": "none"}, "notes_on_the_results": {"notes": ["The structure was relaxed as a metal's, since r²SCAN leaves it no gap.", "The remaining notes are on the crystal's structure and ground state.", "r²SCAN puts ytterbium's filled 4f states too high, which often closes a gap. In that functional the crystal's electrons nearly fill whole bands, so the real one may well be a semiconductor.", "Spin–orbit coupling takes the ground state's density of states at the Fermi level from 0.14 to 0.00 per eV per atom."]}, "run_times": {"this_property": ["HSE06 single point with band energies, 2 runs (26 atoms): 1.8 min (36 k-points, bands at 4 k-points) and 2.5 min (54 k-points, bands at 3 k-points) on 16 vCPUs (AMD EPYC).", "HSE06+SOC single point with band energies (26 atoms, 36 k-points, bands at 1 k-point): 4.7 min on 32 vCPUs (Intel Xeon).", "Together these used 3.6 vCPU-hours."]}}